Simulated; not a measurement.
{"formula": "CaFe3Ti4O12", "space_group": "Im-3", "property": "surface energy and band edges", "of": {"face": "(1 1 0)", "terminations": ["2 O, with O at 0.41 Å beneath it as cut", "2 O, with Fe2Ti2O2 at 1.07 Å beneath it as cut"]}, "method": {"name": "r²SCAN+U (U = 2.5 eV on Fe and 1.4 eV on Ti) on a slab", "program": "dft"}, "notes": ["Those differ slightly, which adds to the error of any difference between the runs, and can by itself fail a check.", "The cut breaks 10.1 Ti–O (1.96 Å), 7.6 Ca–O (2.64 Å) and 2.5 Fe–O (2.06 Å) bonds per nm², besides 7.6 Fe–O (2.78 Å) contacts, for the two new faces together.", "The slab's two sides differ, so its energy and stress are their means, and any pair of numbers is in the order of the terminations.", "In the slab, the orbitals that have a U started from the crystal's own filling. The free atoms were slightly shaken. The outer ions' other fillings weren't searched, and one may lie lower.", "The slab is bare and stoichiometric. A learned potential (PET-OMat) chose its cut and starting positions, from which r²SCAN+U relaxed it, with its middle held.", "The remaining notes are on the crystal's structure and ground state.", "The measured crystal that matches it was made under high pressure, and may be only metastable at normal pressure.", "In our tests on oxides, the gap in r²SCAN with a U missed measured ones by 0.5 eV on average, and was about as often too wide as too narrow.", "r²SCAN+U can choose the wrong magnetic order, or give one to a crystal that really has none."], "caution": "Some of these results are doubtful; see the notes after them.", "structure": {"cell": {"a": 7.48}, "sites": [["Ca", "2a", 0, 0, 0], ["Fe", "6b", 0, 0.5, 0.5], ["Ti", "8c", 0.25, 0.25, 0.25], ["O", "24g", 0, 0.1882, 0.2986]], "relaxed_in": "r²SCAN+U (U = 2.5 eV on Fe and 1.4 eV on Ti)", "starting_structure": "a measured one from the Crystallography Open Database", "slab": {"atoms": 40, "thickness_A": 10.6, "surface_cell": {"a": 6.48, "b": 6.48, "gamma": 109.5}}}, "values": {"mean_surface_energy_J_per_m2": null, "ionisation_energy_eV": null, "electron_affinity_eV": null}, "ground_state": {"method": "r²SCAN+U", "program": "dft", "energy_above_hull_meV_per_atom": 29, "magnetic_order": "ferromagnetic", "kind_of_order_is_decided_in_this_method": false}, "notes_on_the_results": {"notes": ["The slab, or the cell that it's set against, may not have kept the crystal's state of spins and orbitals. So its figures are unreliable, and none is given as a value.", "The remaining notes are on the crystal's structure and ground state.", "The magnetic order is undecided, since the lowest states are too close to rank with confidence.", "The gap depends on the order: in r²SCAN+U and on the same k-points, another state, with opposed spins and no net moment, has a gap that is 0.12 eV wider."], "on_the_method": {"known_error": "None applies, since it gives no value."}}, "run_times": {"this_property": ["The learned potential PET-OMat, first guess at the structure, which DFT may not use (20 atoms): 8 s on 4 vCPUs (Intel Xeon).", "The learned potential PET-OMat, screening and relaxations of candidate slabs, 4 runs: from 1.8 min (at most 96 atoms, 1 face) to 10 min (at most 200 atoms, 5 faces) on 16 vCPUs, summing to 18 min.", "r²SCAN+U single point, 3 runs (spin-polarised, cell with vacuum): from 25 min (60 atoms, 16 k-points) to 10 h (120 atoms, 54 k-points) on 32 vCPUs (Intel Xeon), summing to 11 h.", "r²SCAN+U single point (100 atoms, 9 k-points, spin-polarised, cell with vacuum): 16 min on 16 vCPUs (Intel Xeon).", "r²SCAN+U single point, 4 runs (20 atoms, spin-polarised): from 44 s (64 k-points) to 88 s (144 k-points) on 4 vCPUs (Intel Xeon), summing to 4.0 min.", "r²SCAN+U single point, 7 runs (spin-polarised): from 61 s (80 atoms, 8 k-points, cell with vacuum) to 6.6 min (20 atoms, 1,188 k-points) on 16 vCPUs, summing to 22 min.", "r²SCAN+U single point (120 atoms, 8 k-points, spin-polarised, cell with vacuum): 27 min on 32 vCPUs (Intel Xeon).", "r²SCAN+U relaxation in a fixed cell, 7 runs (spin-polarised): from 85 s (20 atoms, 63 k-points, 5 steps) to 37 min (60 atoms, 9 k-points, cell with vacuum, 13 steps) on 16 vCPUs (Intel Xeon), summing to 90 min.", "r²SCAN+U single point, with its SCF unconverged (120 atoms, 54 k-points, spin-polarised, cell with vacuum): 2.7 h on 32 vCPUs (AMD EPYC).", "r²SCAN+U single point, out of memory (120 atoms, 54 k-points, spin-polarised, cell with vacuum): 26 s on 32 vCPUs (AMD EPYC).", "r²SCAN+U single point with band energies (120 atoms, 8 k-points, bands at 17 k-points, spin-polarised, cell with vacuum): 12 min on 16 vCPUs (Intel Xeon).", "r²SCAN+U single point with band energies (20 atoms, 32 k-points, bands at 1 k-point, spin-polarised): 16 s on 4 vCPUs (Intel Xeon).", "HSE06 single point (20 atoms, 32 k-points, spin-polarised): 39 s on 16 vCPUs (AMD EPYC).", "PBEsol+U single point, 2 runs (20 atoms, 3×3×3 k-mesh, spin-polarised): 8 to 10 s each on 4 vCPUs.", "PBEsol+U search for the lowest filling of the orbitals (20 atoms, 3×3×3 k-mesh, spin-polarised, light settings): 65 s on 4 vCPUs (Intel Xeon 6975P-C).", "HSE06 single point (20 atoms, 32 k-points, spin-polarised): 41 s on 16 vCPUs (Intel Xeon).", "HSE06 single point (80 atoms, 4 k-points, spin-polarised, cell with vacuum): 90 min on 32 vCPUs (Intel Xeon).", "Together these used 556 vCPU-hours.", "These runs were for 3 cuts of its faces together."]}}